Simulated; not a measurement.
{"formula": "Tb2Ni2Sn", "space_group": "P4/mbm", "property": "electric field gradients and quadrupole couplings", "method": {"name": "r²SCAN", "program": "our DFT code", "known_error": "In our tests on 74 crystals, 83 quadrupole couplings of various elements lay typically 10% from the measured ones, and within 25% four times in five, though small ones can be far off."}, "notes": ["The gradients are for atoms at rest. Vzz is the tensor's principal value of largest size. A coupling is the size of eQVzz/h, for the isotope's tabulated quadrupole moment Q (Stone, IAEA, INDC(NDS)-0833, 2021).", "Spin–orbit coupling is left out, which can move the gradients at and beside Sn. In our tests it moved some heavy elements' by next to nothing, and Bi's in Bi₂Se₃ by over half.", "The gradient at Ni is less sure than the known error says. In our repeats of gradients over 0.3 × 10²¹ V/m² that passed our other checks, our DFT code's and VASP's sizes differed by over a quarter at 17 of 48 sites of Ni and 12 of 44 of Ir, against 4% of all others.", "In our tests on five metals of lanthanides with 4f in the core, each relaxed in both codes, our DFT code's and VASP's gradients at atoms other than the lanthanide and Pt differed by up to a quarter, and small ones and their asymmetries by more.", "Any hyperfine field from the 4f moments of Tb is left out.", "The remaining notes are on the crystal's structure and ground state.", "A real form can lie above another if it is made at high pressure or temperature. DFT can also misrank two forms, as r²SCAN puts rutile above anatase, and hcp Co above bcc.", "Tb is calculated as trivalent, with its 4f electrons held in the core, so their moment and levels are left out. Its PAW file is pslibrary's, regenerated with an added f projector that was set by agreement with VASP.", "The ground state's values with spin–orbit coupling are our DFT code's without it, plus the changes that VASP finds in r²SCAN, since our DFT code can't add it with our PAW files that hold 4f electrons in the core."], "caution": "Some of these results are doubtful; see the notes after them.", "values": {"sites": {"Tb": {"Vzz_1e21_V_per_m2": null}, "Ni": {"Vzz_1e21_V_per_m2": 8.03, "asymmetry": 0.22, "Vzz_axis": "along c", "isotope": "61Ni", "quadrupole_coupling_size_MHz": 31.5, "highest_NQR_line_MHz": 15.9}, "Sn": {"Vzz_1e21_V_per_m2": 9.71, "asymmetry": 0.0}}}, "structure": {"cell": {"a": 7.328, "c": 3.673}, "sites": [["Tb", "4g", 0.1758, 0.6758, 0], ["Ni", "4h", 0.381, 0.881, 0.5], ["Sn", "2b", 0, 0, 0.5]], "relaxed_in": "r²SCAN", "starting_structure": "a calculated one from the Materials Project"}, "ground_state": {"method": "r²SCAN", "program": "our DFT code", "energy_above_hull_meV_per_atom": 21, "magnetic_order_without_4f_moments": "none"}, "notes_on_the_results": {"notes": ["In 10²¹ V/m², Vzz comes out as +7.68 (asymmetry 0.07) at Tb. That isn't given as a value, since the 4f electrons are frozen as a round shell, which leaves out their own gradient.", "By Löwdin's projections, Ni's d orbitals hold 8.92 electrons, and dxy + dx²−y² − (dxz + dyz)/2 − dz² is +0.07, with z along the axis of Vzz. These counts move charge from anions to cations, so they compare only between sites with like neighbours, and to about 0.03 electron. A positive imbalance makes Vzz more positive, but uneven p orbitals, which aren't counted, often outweigh it.", "At Sn, a coarser mesh of k-points may change the gradient by up to a quarter, or by 0.04 × 10²¹ V/m² where it is small.", "The remaining notes are on the crystal's structure and ground state.", "Another structure of this formula, one from the Materials Project in space group Immm, lies 8 meV per atom below the crystal."]}, "run_times": {"this_property": ["Our DFT code, r²SCAN single point with electric field gradients (10 atoms, 1,920 k-points): 24 s on 16 vCPUs (AMD EPYC).", "Our DFT code, r²SCAN single point with electric field gradients (10 atoms, 864 k-points): 42 s on 4 vCPUs (AMD EPYC).", "Our DFT code, r²SCAN single point (10 atoms, 448 k-points): 33 s on 4 vCPUs (AMD EPYC).", "Together these used 11 vCPU-minutes."]}}